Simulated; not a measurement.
{"material": "amorphous Y₀.₆La₀.₄O₁.₅ on InAs", "family": "amorphous insulators on silicon, germanium and other cubic channels", "design": {"channel": "InAs", "host": "Y", "guest": "La", "share": 0.4, "nitrogen": 0}, "what": "one periodic stack of amorphous Y₀.₆La₀.₄O₁.₅ and InAs(001), with two interfaces", "formula": "In48La23Y35As40O99", "method": "A stack is periodic, with two abrupt interfaces on InAs(001), and has no native oxide, interlayer, hydrogen or fixed charge. Both of the channel's faces end in In. The insulator has just enough extra anions to take the electrons of the faces' cut bonds. The insulator was melted and quenched between the faces by the learned potential PET-MAD, with every mass set to 25 u, under restraints that keep the channel whole, its back bonds free of anions, the anions apart and the film unpolarised. Then r²SCAN relaxed it for up to about eight steps at one k-point, with the channel's inner planes held, and lined up the two sides by the potentials at their atoms. The insulator's edges are medians over 6 cells of the glass alone, which PET-MAD quenched and r²SCAN relaxed. They are from PBE0 with 1/ε∞ of exact exchange, in one snapshot of PET-MAD's zero-point and 300 K vibrations. The channel's edges are HSE06's at r²SCAN's lattice, with the valence edge raised as spin–orbit coupling raises r²SCAN's. The code is our DFT code, but for the channel's lattice and spin–orbit shift and the glass's ε∞, which are VASP's.", "check_against_measurements": {"summary": "This method failed its check, against internal photoemission from one group on 12 channels and photoemission from seven groups on silicon. Between channels, a change in the insulator's conduction edge over the channel's valence edge was 0.68 eV off (root mean square), where 0.5 was allowed and predicting no change gives 0.70. A change of insulator was 0.69 eV off for electrons, against 0.64, and 0.87 for holes, against 0.92. Without silica, both were about twice as far off as predicting no change. Against internal photoemission, the conduction edges of insulators other than silica lay 0.5 eV too low on silicon, on average, and 0.5 eV too high on germanium. Barriers for holes were 0.7 eV too high on average, and Al₂O₃'s and HfO₂'s on silicon 0.9 to 2.3 eV too high. Nine of the alloy channels weren't compared, SiGe among them. The channel's gap, which the barrier for electrons subtracts, is unchecked, as are the density, the permittivity and the bonds.", "properties": {}}, "caveats": ["The potential feels no long-range field, and it sets where the ions near the interface end up, and so the interface's dipole. Melting eight pairs again in r²SCAN moved their mean barriers by up to 0.7 eV, and the standard errors leave that out.", "A stack has a gap if r²SCAN gives it over 0.3 eV at its one k-point. The others are averaged in, and the mean is unsound if they are the majority.", "By our own rule, a cell is partly crystallised if its cations' strongest Bragg peak is over half a perfect crystal's. Glassy ones have 0.15 to 0.4 of it, and some lie between.", "The hybrid's gaps of these glasses can miss those of real films by about 2 eV either way. Silica's is 9.9 eV against a measured 8.9 (Afanas'ev and Stesmans, 2000)."], "this_stack": {"electron_barrier_ev": 3.618, "hole_barrier_ev": 1.48, "r2scan_gap_at_one_k_point_ev": 1.235}, "mean_of_all_stacks": {"electron_barrier_ev": 3.129, "hole_barrier_ev": 1.969, "percent_with_a_gap": 100.0}, "partly_crystallised": false, "strongest_bragg_peak_of_the_cations": 0.332, "mean_atom_of_the_channel_faces": {"bonds_to_insulator_anions": 2.0, "bonds_to_insulator_cations": 0.0, "bonds_along_the_face": 0.0, "share_with_under_four_bonds": 0.125}, "largest_force_left_ev_angstrom": 0.088, "quench_ps": 13.8, "structure_from_learned_potential": {"lattice_angstrom": [[12.219, 0.0, 0.0], [0.0, 12.219, 0.0], [0.0, 0.0, 34.664]], "sites_fractional": [["In", 0.0136, 0.9683, 0.4355], ["In", 0.2901, 0.289, 0.4428], ["In", 0.9442, 0.4842, 0.4415], ["In", 0.2515, 0.7604, 0.4528], ["In", 0.5468, 0.0643, 0.4423], ["In", 0.7745, 0.2544, 0.4315], ["In", 0.4863, 0.4834, 0.4229], ["In", 0.7695, 0.7833, 0.4354], ["As", 0.125, 0.3901, 0.4043], ["As", 0.3857, 0.1403, 0.3986], ["As", 0.1484, 0.8602, 0.3942], ["As", 0.3679, 0.6406, 0.3988], ["As", 0.6405, 0.375, 0.3906], ["As", 0.9011, 0.1184, 0.3946], ["As", 0.6232, 0.8981, 0.3978], ["As", 0.8728, 0.6348, 0.3936], ["In", 0.0149, 0.26, 0.3535], ["In", 0.2595, 0.0074, 0.3527], ["In", 0.0057, 0.7514, 0.3506], ["In", 0.2472, 0.5042, 0.3539], ["In", 0.5032, 0.252, 0.3495], ["In", 0.7572, 0.0066, 0.352], ["In", 0.5046, 0.759, 0.3537], ["In", 0.7575, 0.5101, 0.3486], ["As", 0.125, 0.125, 0.3084], ["As", 0.375, 0.375, 0.3084], ["As", 0.125, 0.625, 0.3084], ["As", 0.375, 0.875, 0.3084], ["As", 0.625, 0.125, 0.3084], ["As", 0.875, 0.375, 0.3084], ["As", 0.625, 0.625, 0.3084], ["As", 0.875, 0.875, 0.3084], ["In", 0.0, 0.0, 0.2644], ["In", 0.25, 0.25, 0.2644], ["In", 0.0, 0.5, 0.2644], ["In", 0.25, 0.75, 0.2644], ["In", 0.5, 0.0, 0.2644], ["In", 0.75, 0.25, 0.2644], ["In", 0.5, 0.5, 0.2644], ["In", 0.75, 0.75, 0.2644], ["As", 0.125, 0.375, 0.2203], ["As", 0.375, 0.125, 0.2203], ["As", 0.125, 0.875, 0.2203], ["As", 0.375, 0.625, 0.2203], ["As", 0.625, 0.375, 0.2203], ["As", 0.875, 0.125, 0.2203], ["As", 0.625, 0.875, 0.2203], ["As", 0.875, 0.625, 0.2203], ["In", 0.0, 0.25, 0.1762], ["In", 0.25, 0.0, 0.1762], ["In", 0.0, 0.75, 0.1762], ["In", 0.25, 0.5, 0.1762], ["In", 0.5, 0.25, 0.1762], ["In", 0.75, 0.0, 0.1762], ["In", 0.5, 0.75, 0.1762], ["In", 0.75, 0.5, 0.1762], ["As", 0.125, 0.125, 0.1322], ["As", 0.375, 0.375, 0.1322], ["As", 0.125, 0.625, 0.1322], ["As", 0.375, 0.875, 0.1322], ["As", 0.625, 0.125, 0.1322], ["As", 0.875, 0.375, 0.1322], ["As", 0.625, 0.625, 0.1322], ["As", 0.875, 0.875, 0.1322], ["In", 0.9971, 0.0036, 0.0895], ["In", 0.2465, 0.2553, 0.0879], ["In", 0.9915, 0.5056, 0.0873], ["In", 0.2484, 0.75, 0.0909], ["In", 0.5042, 0.0012, 0.0883], ["In", 0.7463, 0.2508, 0.086], ["In", 0.5062, 0.4924, 0.0877], ["In", 0.7595, 0.7363, 0.0883], ["As", 0.1086, 0.3692, 0.0415], ["As", 0.3884, 0.1435, 0.0441], ["As", 0.1181, 0.872, 0.047], ["As", 0.3638, 0.6153, 0.0478], ["As", 0.6223, 0.3706, 0.0366], ["As", 0.8643, 0.109, 0.0421], ["As", 0.6309, 0.8638, 0.0457], ["As", 0.8551, 0.6017, 0.0383], ["In", 0.9743, 0.2421, 0.9982], ["In", 0.2828, 0.978, 0.0206], ["In", 0.9846, 0.7407, 0.0056], ["In", 0.2016, 0.5317, 0.0053], ["In", 0.5039, 0.2431, 0.9854], ["In", 0.7773, 0.9458, 0.9984], ["In", 0.4836, 0.7531, 0.0086], ["In", 0.7483, 0.436, 0.9748], ["Y", 0.4316, 0.9375, 0.6082], ["O", 0.214, 0.107, 0.8225], ["O", 0.0829, 0.2277, 0.6313], ["Y", 0.0373, 0.8546, 0.5307], ["O", 0.7873, 0.8115, 0.6286], ["O", 0.4203, 0.3879, 0.4659], ["O", 0.9035, 0.2323, 0.6942], ["Y", 0.8867, 0.666, 0.6152], ["Y", 0.8278, 0.0462, 0.5002], ["O", 0.8489, 0.3026, 0.9645], ["O", 0.9878, 0.4146, 0.5448], ["Y", 0.0952, 0.26, 0.5251], ["O", 0.9342, 0.7296, 0.8838], ["Y", 0.0899, 0.6437, 0.6819], ["O", 0.4205, 0.0511, 0.8662], ["La", 0.4292, 0.2344, 0.8843], ["O", 0.6161, 0.4026, 0.7964], ["Y", 0.2255, 0.5065, 0.8604], ["Y", 0.0254, 0.3815, 0.607], ["O", 0.6703, 0.1343, 0.6968], ["Y", 0.094, 0.7656, 0.8538], ["La", 0.0215, 0.2172, 0.8849], ["O", 0.5543, 0.6468, 0.8106], ["Y", 0.9018, 0.307, 0.801], ["Y", 0.5622, 0.851, 0.508], ["Y", 0.5562, 0.1157, 0.549], ["O", 0.8555, 0.9765, 0.7839], ["Y", 0.9049, 0.9103, 0.9095], ["O", 0.1095, 0.4014, 0.8972], ["O", 0.9294, 0.7306, 0.6956], ["O", 0.9278, 0.5886, 0.4864], ["O", 0.3806, 0.8804, 0.9881], ["O", 0.3312, 0.8794, 0.9104], ["La", 0.4044, 0.7516, 0.8514], ["O", 0.5949, 0.028, 0.6056], ["O", 0.3259, 0.3202, 0.6404], ["Y", 0.6366, 0.9594, 0.6727], ["O", 0.3829, 0.0969, 0.5683], ["Y", 0.7665, 0.2195, 0.6509], ["O", 0.6492, 0.2112, 0.8711], ["O", 0.2533, 0.8748, 0.8329], ["La", 0.4332, 0.5132, 0.7831], ["Y", 0.5825, 0.4768, 0.6861], ["O", 0.8769, 0.0961, 0.8993], ["O", 0.3237, 0.7831, 0.6131], ["O", 0.9159, 0.1864, 0.5254], ["O", 0.3033, 0.6186, 0.8137], ["Y", 0.9695, 0.1057, 0.5928], ["Y", 0.0915, 0.496, 0.7704], ["O", 0.8702, 0.3489, 0.467], ["Y", 0.9027, 0.4194, 0.6984], ["O", 0.0758, 0.2091, 0.9538], ["La", 0.4718, 0.4945, 0.9462], ["O", 0.2037, 0.5946, 0.5677], ["Y", 0.1752, 0.8768, 0.6305], ["O", 0.68, 0.9975, 0.5279], ["O", 0.8234, 0.0488, 0.6304], ["O", 0.2449, 0.1882, 0.9011], ["Y", 0.0651, 0.1455, 0.6869], ["O", 0.9584, 0.1451, 0.8245], ["O", 0.4173, 0.1598, 0.771], ["Y", 0.0607, 0.5829, 0.53], ["Y", 0.3694, 0.0091, 0.8056], ["O", 0.298, 0.026, 0.6434], ["Y", 0.2473, 0.2664, 0.7898], ["O", 0.9057, 0.9661, 0.5536], ["Y", 0.9162, 0.8922, 0.6647], ["O", 0.0767, 0.3248, 0.7938], ["Y", 0.7238, 0.546, 0.7817], ["La", 0.5695, 0.7728, 0.7568], ["La", 0.2729, 0.0259, 0.5161], ["O", 0.4043, 0.6799, 0.7389], ["O", 0.2289, 0.6741, 0.8869], ["O", 0.7043, 0.4769, 0.5127], ["O", 0.455, 0.5738, 0.5563], ["O", 0.692, 0.1366, 0.4631], ["O", 0.7484, 0.5891, 0.5845], ["O", 0.2277, 0.2057, 0.4883], ["O", 0.2616, 0.4311, 0.7589], ["O", 0.7801, 0.5481, 0.8427], ["O", 0.8821, 0.4582, 0.7601], ["La", 0.0687, 0.0163, 0.7906], ["O", 0.3641, 0.8195, 0.4908], ["La", 0.2418, 0.7731, 0.7635], ["O", 0.9629, 0.5178, 0.6431], ["O", 0.634, 0.2761, 0.5469], ["O", 0.6691, 0.7234, 0.4775], ["O", 0.0726, 0.5671, 0.834], ["O", 0.7679, 0.5178, 0.9233], ["O", 0.1135, 0.6597, 0.98], ["La", 0.2704, 0.7348, 0.947], ["O", 0.0797, 0.4425, 0.7066], ["O", 0.2533, 0.9698, 0.7538], ["O", 0.3878, 0.3151, 0.9498], ["La", 0.7233, 0.1697, 0.9324], ["O", 0.0486, 0.0074, 0.6408], ["O", 0.7322, 0.3851, 0.6743], ["O", 0.4904, 0.4618, 0.8848], ["O", 0.4915, 0.5623, 0.6416], ["O", 0.946, 0.6997, 0.5538], ["O", 0.5361, 0.824, 0.6434], ["O", 0.2765, 0.5084, 0.9514], ["O", 0.2527, 0.5487, 0.6624], ["Y", 0.2097, 0.3217, 0.9424], ["O", 0.4784, 0.0315, 0.4956], ["La", 0.9, 0.7992, 0.7567], ["O", 0.1497, 0.7174, 0.4988], ["O", 0.6289, 0.5895, 0.7295], ["Y", 0.3069, 0.737, 0.5502], ["La", 0.538, 0.4302, 0.5244], ["Y", 0.2526, 0.1888, 0.6063], ["La", 0.7195, 0.7334, 0.8563], ["Y", 0.8221, 0.0785, 0.7338], ["O", 0.7753, 0.916, 0.7084], ["O", 0.5633, 0.8111, 0.8818], ["Y", 0.2366, 0.008, 0.8815], ["O", 0.5016, 0.9446, 0.7121], ["O", 0.8749, 0.2777, 0.5993], ["O", 0.0948, 0.975, 0.4873], ["O", 0.7518, 0.7285, 0.7866], ["O", 0.7885, 0.9037, 0.8628], ["Y", 0.7463, 0.929, 0.584], ["O", 0.2125, 0.2105, 0.717], ["La", 0.5847, 0.6834, 0.5971], ["O", 0.071, 0.9314, 0.8848], ["O", 0.6856, 0.7842, 0.5505], ["O", 0.1901, 0.3427, 0.5723], ["O", 0.9068, 0.8591, 0.9729], ["La", 0.3827, 0.7054, 0.6728], ["O", 0.9919, 0.016, 0.7218], ["O", 0.1048, 0.6562, 0.7443], ["O", 0.8764, 0.8964, 0.4644], ["O", 0.4613, 0.689, 0.9537], ["O", 0.4537, 0.8569, 0.7969], ["La", 0.7812, 0.0715, 0.8366], ["O", 0.0341, 0.7701, 0.6304], ["O", 0.4717, 0.3812, 0.7209], ["La", 0.3518, 0.0615, 0.7101], ["O", 0.133, 0.1207, 0.5597], ["La", 0.6701, 0.407, 0.8709], ["O", 0.7145, 0.9772, 0.9449], ["La", 0.937, 0.5286, 0.8851], ["Y", 0.8181, 0.3387, 0.5362], ["Y", 0.2614, 0.3869, 0.6976], ["O", 0.8827, 0.3446, 0.8615], ["La", 0.5091, 0.9387, 0.9251], ["O", 0.0563, 0.8297, 0.7956], ["La", 0.3206, 0.4836, 0.6034], ["O", 0.5278, 0.1259, 0.943], ["Y", 0.7791, 0.6421, 0.5232], ["O", 0.1909, 0.8827, 0.5598], ["O", 0.4681, 0.8329, 0.5589], ["La", 0.5824, 0.2531, 0.7561], ["O", 0.2133, 0.7865, 0.687], ["O", 0.6177, 0.346, 0.9456], ["O", 0.3259, 0.3607, 0.8355], ["O", 0.7622, 0.1993, 0.7777]]}, "structure_after_r2scan": {"lattice_angstrom": [[12.219, 0.0, 0.0], [0.0, 12.219, 0.0], [0.0, 0.0, 34.664]], "sites_fractional": [["In", 0.0077, 0.9641, 0.4362], ["In", 0.2852, 0.286, 0.4432], ["In", 0.9356, 0.4822, 0.4432], ["In", 0.2409, 0.7593, 0.4541], ["In", 0.5424, 0.0617, 0.4431], ["In", 0.7695, 0.2524, 0.4326], ["In", 0.4821, 0.4829, 0.4238], ["In", 0.7647, 0.7781, 0.4361], ["As", 0.1217, 0.3911, 0.4052], ["As", 0.383, 0.1391, 0.3986], ["As", 0.1442, 0.8591, 0.3943], ["As", 0.3641, 0.64, 0.3997], ["As", 0.637, 0.375, 0.3916], ["As", 0.8985, 0.1182, 0.3954], ["As", 0.6209, 0.8963, 0.3981], ["As", 0.8707, 0.6324, 0.394], ["In", 0.0141, 0.2595, 0.3545], ["In", 0.2579, 0.0062, 0.3533], ["In", 0.0033, 0.749, 0.351], ["In", 0.2459, 0.5028, 0.3545], ["In", 0.502, 0.251, 0.3501], ["In", 0.7555, 0.0054, 0.3528], ["In", 0.5028, 0.7568, 0.3545], ["In", 0.7553, 0.5081, 0.3492], ["As", 0.125, 0.125, 0.3084], ["As", 0.375, 0.375, 0.3084], ["As", 0.125, 0.625, 0.3084], ["As", 0.375, 0.875, 0.3084], ["As", 0.625, 0.125, 0.3084], ["As", 0.875, 0.375, 0.3084], ["As", 0.625, 0.625, 0.3084], ["As", 0.875, 0.875, 0.3084], ["In", 0.0, 0.0, 0.2644], ["In", 0.25, 0.25, 0.2644], ["In", 0.0, 0.5, 0.2644], ["In", 0.25, 0.75, 0.2644], ["In", 0.5, 0.0, 0.2644], ["In", 0.75, 0.25, 0.2644], ["In", 0.5, 0.5, 0.2644], ["In", 0.75, 0.75, 0.2644], ["As", 0.125, 0.375, 0.2203], ["As", 0.375, 0.125, 0.2203], ["As", 0.125, 0.875, 0.2203], ["As", 0.375, 0.625, 0.2203], ["As", 0.625, 0.375, 0.2203], ["As", 0.875, 0.125, 0.2203], ["As", 0.625, 0.875, 0.2203], ["As", 0.875, 0.625, 0.2203], ["In", 0.0, 0.25, 0.1762], ["In", 0.25, 0.0, 0.1762], ["In", 0.0, 0.75, 0.1762], ["In", 0.25, 0.5, 0.1762], ["In", 0.5, 0.25, 0.1762], ["In", 0.75, 0.0, 0.1762], ["In", 0.5, 0.75, 0.1762], ["In", 0.75, 0.5, 0.1762], ["As", 0.125, 0.125, 0.1322], ["As", 0.375, 0.375, 0.1322], ["As", 0.125, 0.625, 0.1322], ["As", 0.375, 0.875, 0.1322], ["As", 0.625, 0.125, 0.1322], ["As", 0.875, 0.375, 0.1322], ["As", 0.625, 0.625, 0.1322], ["As", 0.875, 0.875, 0.1322], ["In", 0.9971, 0.004, 0.0893], ["In", 0.2469, 0.2544, 0.0873], ["In", 0.9908, 0.5055, 0.0869], ["In", 0.2465, 0.752, 0.0905], ["In", 0.5039, 0.0012, 0.0876], ["In", 0.7452, 0.2517, 0.0849], ["In", 0.5072, 0.4916, 0.0875], ["In", 0.7582, 0.7376, 0.0878], ["As", 0.1054, 0.3661, 0.0431], ["As", 0.3888, 0.1425, 0.0437], ["As", 0.1176, 0.8744, 0.0469], ["As", 0.3618, 0.6133, 0.0503], ["As", 0.6195, 0.3703, 0.037], ["As", 0.8611, 0.1051, 0.0433], ["As", 0.6286, 0.8633, 0.0457], ["As", 0.8524, 0.601, 0.039], ["In", 0.9709, 0.2378, 0.9991], ["In", 0.2828, 0.978, 0.0186], ["In", 0.9852, 0.74, 0.007], ["In", 0.2026, 0.527, 0.0074], ["In", 0.503, 0.2383, 0.984], ["In", 0.7772, 0.9419, 0.9981], ["In", 0.48, 0.7497, 0.0099], ["In", 0.7426, 0.4301, 0.9733], ["Y", 0.4224, 0.933, 0.6078], ["O", 0.2064, 0.1001, 0.8223], ["O", 0.075, 0.2241, 0.631], ["Y", 0.0304, 0.8493, 0.533], ["O", 0.7722, 0.8114, 0.629], ["O", 0.4146, 0.3858, 0.466], ["O", 0.8962, 0.2242, 0.6942], ["Y", 0.8746, 0.6642, 0.6183], ["Y", 0.8213, 0.0423, 0.5001], ["O", 0.837, 0.2917, 0.9691], ["O", 0.9799, 0.4104, 0.5448], ["Y", 0.0879, 0.2559, 0.5246], ["O", 0.9306, 0.7227, 0.8831], ["Y", 0.0807, 0.6357, 0.6798], ["O", 0.4147, 0.0434, 0.8661], ["La", 0.4208, 0.228, 0.8828], ["O", 0.611, 0.3962, 0.7946], ["Y", 0.219, 0.4978, 0.8564], ["Y", 0.0196, 0.378, 0.6067], ["O", 0.664, 0.1265, 0.696], ["Y", 0.0898, 0.7564, 0.8527], ["La", 0.0234, 0.2108, 0.8803], ["O", 0.5509, 0.6406, 0.8091], ["Y", 0.8942, 0.301, 0.7992], ["Y", 0.5546, 0.8473, 0.5076], ["Y", 0.548, 0.1115, 0.549], ["O", 0.8524, 0.9668, 0.7828], ["Y", 0.9006, 0.9029, 0.9084], ["O", 0.1046, 0.398, 0.8952], ["O", 0.9162, 0.72, 0.6904], ["O", 0.9198, 0.5887, 0.4871], ["O", 0.3802, 0.876, 0.9884], ["O", 0.3264, 0.8727, 0.9108], ["La", 0.4025, 0.7433, 0.8483], ["O", 0.587, 0.0223, 0.6049], ["O", 0.3165, 0.3133, 0.6402], ["Y", 0.6305, 0.952, 0.6711], ["O", 0.375, 0.0916, 0.5682], ["Y", 0.7589, 0.213, 0.6509], ["O", 0.6441, 0.2047, 0.8707], ["O", 0.2537, 0.8669, 0.8312], ["La", 0.4297, 0.5115, 0.7781], ["Y", 0.5736, 0.4685, 0.684], ["O", 0.8774, 0.0897, 0.8974], ["O", 0.3164, 0.7766, 0.6125], ["O", 0.9075, 0.1822, 0.526], ["O", 0.2965, 0.6114, 0.811], ["Y", 0.9614, 0.1034, 0.5922], ["Y", 0.082, 0.4895, 0.7691], ["O", 0.8661, 0.3452, 0.468], ["Y", 0.8955, 0.4117, 0.6973], ["O", 0.0686, 0.212, 0.9539], ["La", 0.4658, 0.4858, 0.9444], ["O", 0.193, 0.5906, 0.569], ["Y", 0.1672, 0.8717, 0.6297], ["O", 0.6723, 0.9941, 0.5271], ["O", 0.817, 0.0441, 0.63], ["O", 0.2358, 0.1781, 0.9012], ["Y", 0.0575, 0.1384, 0.6859], ["O", 0.9541, 0.1402, 0.8209], ["O", 0.4106, 0.155, 0.7706], ["Y", 0.0518, 0.5784, 0.5311], ["Y", 0.3665, 0.0023, 0.8045], ["O", 0.2891, 0.0215, 0.6429], ["Y", 0.2404, 0.2594, 0.7895], ["O", 0.8978, 0.9623, 0.5531], ["Y", 0.909, 0.8914, 0.6632], ["O", 0.0716, 0.3251, 0.798], ["Y", 0.7169, 0.54, 0.7792], ["La", 0.5659, 0.7731, 0.7544], ["La", 0.2664, 0.0196, 0.516], ["O", 0.3969, 0.681, 0.7384], ["O", 0.2274, 0.6621, 0.8859], ["O", 0.6997, 0.4726, 0.5138], ["O", 0.4432, 0.5724, 0.5553], ["O", 0.6856, 0.1361, 0.464], ["O", 0.7388, 0.587, 0.586], ["O", 0.2208, 0.2015, 0.4879], ["O", 0.2526, 0.424, 0.7583], ["O", 0.7744, 0.5406, 0.8401], ["O", 0.8772, 0.4514, 0.7586], ["La", 0.0643, 0.0077, 0.7886], ["O", 0.3555, 0.8175, 0.4911], ["La", 0.2285, 0.7641, 0.7614], ["O", 0.9559, 0.5126, 0.6428], ["O", 0.624, 0.2728, 0.5479], ["O", 0.6633, 0.7189, 0.4775], ["O", 0.0664, 0.5663, 0.832], ["O", 0.7667, 0.5081, 0.9221], ["O", 0.117, 0.6586, 0.9841], ["La", 0.2692, 0.7245, 0.9452], ["O", 0.0719, 0.4316, 0.7062], ["O", 0.2499, 0.9609, 0.7533], ["O", 0.3815, 0.3048, 0.9496], ["La", 0.7231, 0.1631, 0.9304], ["O", 0.042, 0.0041, 0.6391], ["O", 0.7235, 0.376, 0.6756], ["O", 0.4836, 0.4508, 0.8839], ["O", 0.4809, 0.5553, 0.6405], ["O", 0.9366, 0.6949, 0.555], ["O", 0.5251, 0.8188, 0.643], ["O", 0.2707, 0.4996, 0.9538], ["O", 0.2422, 0.5401, 0.662], ["Y", 0.2033, 0.3178, 0.9404], ["O", 0.4715, 0.0273, 0.4954], ["La", 0.8968, 0.7903, 0.7536], ["O", 0.1441, 0.7118, 0.5005], ["O", 0.6141, 0.5796, 0.7282], ["Y", 0.3003, 0.7298, 0.55], ["La", 0.5327, 0.4277, 0.5245], ["Y", 0.244, 0.1828, 0.6058], ["La", 0.7123, 0.7284, 0.8533], ["Y", 0.8145, 0.069, 0.7331], ["O", 0.7662, 0.908, 0.7079], ["O", 0.5575, 0.7916, 0.8843], ["Y", 0.2323, 0.999, 0.8805], ["O", 0.4965, 0.9406, 0.7116], ["O", 0.8671, 0.2751, 0.5998], ["O", 0.0882, 0.9657, 0.4878], ["O", 0.7475, 0.7202, 0.7831], ["O", 0.7774, 0.8987, 0.8638], ["Y", 0.7385, 0.9252, 0.5831], ["O", 0.2021, 0.2018, 0.7179], ["La", 0.5739, 0.6817, 0.597], ["O", 0.0683, 0.9209, 0.8839], ["O", 0.6766, 0.781, 0.5501], ["O", 0.182, 0.3376, 0.5718], ["O", 0.9071, 0.8556, 0.9734], ["La", 0.3732, 0.6986, 0.6718], ["O", 0.983, 0.0045, 0.7189], ["O", 0.0868, 0.6504, 0.7422], ["O", 0.8692, 0.8943, 0.464], ["O", 0.4577, 0.6764, 0.9573], ["O", 0.4726, 0.8629, 0.7995], ["La", 0.7793, 0.0649, 0.835], ["O", 0.0231, 0.7712, 0.628], ["O", 0.4639, 0.3755, 0.7196], ["La", 0.3454, 0.0562, 0.7093], ["O", 0.1248, 0.1168, 0.559], ["La", 0.6638, 0.3996, 0.8673], ["O", 0.7168, 0.9713, 0.945], ["La", 0.9312, 0.5213, 0.8817], ["Y", 0.8103, 0.3344, 0.5378], ["Y", 0.2502, 0.3775, 0.6972], ["O", 0.8753, 0.335, 0.8597], ["La", 0.5068, 0.9331, 0.9224], ["O", 0.0511, 0.8218, 0.7949], ["La", 0.3126, 0.4779, 0.6033], ["O", 0.53, 0.1167, 0.9443], ["Y", 0.7724, 0.6392, 0.5248], ["O", 0.186, 0.8797, 0.5602], ["O", 0.4597, 0.8309, 0.5583], ["La", 0.5764, 0.2453, 0.7539], ["O", 0.2021, 0.778, 0.6858], ["O", 0.6115, 0.3408, 0.9465], ["O", 0.3166, 0.3473, 0.8367], ["O", 0.7547, 0.1904, 0.7767]]}, "definitions": "The barrier for holes is the channel's valence edge less the insulator's, and that for electrons is the insulator's conduction edge less the channel's. By our own rule, the glass's valence edge passes over one filled level for every 20 anions, which in oxides usually puts it 0.2 to 0.7 eV under the highest, and with nitrogen can put it further. Its conduction edge passes over up to as many empty levels that are spread over fewer than ten atoms.", "run_times": ["r²SCAN and HSE06 on the channel's crystal in our DFT code (8 atoms): 52 s on 16 vCPUs (AMD EPYC).", "melt, quench and vibrations of the glass with PET-MAD, 6 runs (95 atoms): 1,734 to 2,114 s each on 4 vCPUs (AMD EPYC).", "r²SCAN relaxation of the glass in our DFT code, 6 runs (95 atoms): 116 to 530 s each on 16 vCPUs (AMD EPYC, Intel Xeon).", "levels of the glass in our DFT code, once with HSE06 and twice with dielectric-dependent PBE0, 6 runs (95 atoms): 254 to 1,457 s each on 16 vCPUs (AMD EPYC, Intel Xeon).", "melt and quench of the insulator on the channel with PET-MAD, 10 runs (245 atoms): 675 to 1,575 s each on 16 vCPUs (AMD EPYC, Intel Xeon).", "r²SCAN relaxation of the stack in our DFT code, 10 runs (245 atoms): 369 to 1,183 s each on 16 vCPUs (AMD EPYC, Intel Xeon)."]}